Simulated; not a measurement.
{"series": "A metal's adatom takes a ligand from the terrace and desorbs (the metal and its face: Rh on Rh(111); the element that it takes: Br; its other ligands, which are O atoms: 0; the atoms of that element on the cell's terrace: 4)", "what_changes": "the atoms of that element that it already has", "about": "These values are gathered from the members' own records, and the series may have further members that aren't given here. A pair of members is compared in the methods that have both. The methods disagree on it if two put it in opposite orders, each by more than any stated margin, and it's otherwise too close to tell if one is within that margin. Signs are counted likewise. A percentage is null where the mean size is within the margin. Agreement between methods doesn't show that they're right.", "quantities": [{"quantity": "the barrier to the ligand's uptake, from the lowest earlier minimum, in eV", "methods_and_checks": ["Plane-wave PAW DFT on slabs in the DFT code, with no zero-point terms. A learned potential proposed the structures, r²SCAN+rVV10 converged them, and any other method is a single point on those. This sort of step hasn't been checked against measurements. In a related check of 14 measured bonds of H, O, Cl and I atoms to metals, r²SCAN+rVV10 overbound by a mean 12% (28% in the four with a halogen), where RPBE erred by 5%. The methods' agreement is therefore also counted without them. Each member's path starts from just one arrangement. So a difference of several tenths of an eV, or as much as a barrier itself, may only reflect the side from which the ligand comes, or a missed path."], "members": [{"member": "1", "note": "Its own record lists a doubt. Its saddle is very loose, or another motion's. The barrier's saddle is that of the approach across the terrace, with the new bond's atoms still 4.2 Å apart. Its path ends 0.26 eV above the lowest adsorbed product found.", "r²SCAN+rVV10": 0.11, "rev-vdW-DF2": 0.12, "RPBE": 0.13}, {"member": "2", "note": "Its own record lists a doubt. Its path ends 0.24 eV above the lowest adsorbed product found.", "r²SCAN+rVV10": 0.2, "rev-vdW-DF2": 0.16, "RPBE": 0.17}], "agreement": {"margin": 0.03, "rev-vdW-DF2 against r²SCAN+rVV10": {"on_each_member's_sign": {"agree": 2, "disagree": 0}, "on_each_pair's_order": {"agree": 1, "disagree": 0}, "mean_difference": -0.015, "mean_absolute_difference_as_percent_of_the_mean_size": 16.1, "mean_absolute_difference_in_changes_between_members_as_percent_of_their_mean_size": 55.6}, "RPBE against r²SCAN+rVV10": {"on_each_member's_sign": {"agree": 2, "disagree": 0}, "on_each_pair's_order": {"agree": 1, "disagree": 0}, "mean_difference": -0.005, "mean_absolute_difference_as_percent_of_the_mean_size": 16.1, "mean_absolute_difference_in_changes_between_members_as_percent_of_their_mean_size": 55.6}}}, {"quantity": "the reaction energy of the ligand's uptake, to the lowest adsorbed product found, in eV", "methods_and_checks": ["Plane-wave PAW DFT on slabs in the DFT code, with no zero-point terms. A learned potential proposed the structures, r²SCAN+rVV10 converged them, and any other method is a single point on those. This sort of step hasn't been checked against measurements. In a related check of 14 measured bonds of H, O, Cl and I atoms to metals, r²SCAN+rVV10 overbound by a mean 12% (28% in the four with a halogen), where RPBE erred by 5%. The methods' agreement is therefore also counted without them."], "members": [{"member": "1", "note": "Its own record lists a doubt.", "r²SCAN+rVV10": -0.48, "rev-vdW-DF2": -0.47, "RPBE": -0.5}, {"member": "2", "note": "Its own record lists a doubt.", "r²SCAN+rVV10": -0.14, "rev-vdW-DF2": -0.19, "RPBE": -0.18}], "agreement": {"margin": 0.03, "all methods but RPBE": {"on_each_member's_sign": {"agree": 2, "disagree": 0}, "on_each_pair's_order": {"agree": 1, "disagree": 0}}, "all methods": {"on_each_member's_sign": {"agree": 2, "disagree": 0}, "on_each_pair's_order": {"agree": 1, "disagree": 0}}, "rev-vdW-DF2 against r²SCAN+rVV10": {"on_each_member's_sign": {"agree": 2, "disagree": 0}, "on_each_pair's_order": {"agree": 1, "disagree": 0}, "mean_difference": -0.02, "mean_absolute_difference_as_percent_of_the_mean_size": 9.7, "mean_absolute_difference_in_changes_between_members_as_percent_of_their_mean_size": 17.6}, "RPBE against r²SCAN+rVV10": {"on_each_member's_sign": {"agree": 2, "disagree": 0}, "on_each_pair's_order": {"agree": 1, "disagree": 0}, "mean_difference": -0.03, "mean_absolute_difference_as_percent_of_the_mean_size": 9.7, "mean_absolute_difference_in_changes_between_members_as_percent_of_their_mean_size": 5.9}}}, {"quantity": "the desorption energy of the lowest adsorbed product found, in eV", "methods_and_checks": ["Plane-wave PAW DFT on slabs in the DFT code, with no zero-point terms. A learned potential proposed the structures, r²SCAN+rVV10 converged them, and any other method is a single point on those. This sort of step hasn't been checked against measurements. In a related check of 14 measured bonds of H, O, Cl and I atoms to metals, r²SCAN+rVV10 overbound by a mean 12% (28% in the four with a halogen), where RPBE erred by 5%. The methods' agreement is therefore also counted without them."], "members": [{"member": "1", "note": "Its own record lists a doubt.", "r²SCAN+rVV10": 4.81, "rev-vdW-DF2": 4.67, "RPBE": 2.8}, {"member": "2", "note": "Its own record lists a doubt.", "r²SCAN+rVV10": 5.53, "rev-vdW-DF2": 5.18, "RPBE": 2.89}], "agreement": {"margin": 0.03, "all methods but RPBE": {"on_each_member's_sign": {"agree": 2, "disagree": 0}, "on_each_pair's_order": {"agree": 1, "disagree": 0}}, "all methods": {"on_each_member's_sign": {"agree": 2, "disagree": 0}, "on_each_pair's_order": {"agree": 1, "disagree": 0}}, "rev-vdW-DF2 against r²SCAN+rVV10": {"on_each_member's_sign": {"agree": 2, "disagree": 0}, "on_each_pair's_order": {"agree": 1, "disagree": 0}, "mean_difference": -0.245, "mean_absolute_difference_as_percent_of_the_mean_size": 4.7, "mean_absolute_difference_in_changes_between_members_as_percent_of_their_mean_size": 29.2}, "RPBE against r²SCAN+rVV10": {"on_each_member's_sign": {"agree": 2, "disagree": 0}, "on_each_pair's_order": {"agree": 1, "disagree": 0}, "mean_difference": -2.33, "mean_absolute_difference_as_percent_of_the_mean_size": 45.0, "mean_absolute_difference_in_changes_between_members_as_percent_of_their_mean_size": 87.5}}}, {"quantity": "the reaction energy, to the product in the gas, in eV", "methods_and_checks": ["Plane-wave PAW DFT on slabs in the DFT code, with no zero-point terms. A learned potential proposed the structures, r²SCAN+rVV10 converged them, and any other method is a single point on those. This sort of step hasn't been checked against measurements. In a related check of 14 measured bonds of H, O, Cl and I atoms to metals, r²SCAN+rVV10 overbound by a mean 12% (28% in the four with a halogen), where RPBE erred by 5%. The methods' agreement is therefore also counted without them."], "members": [{"member": "1", "note": "Its own record lists a doubt.", "r²SCAN+rVV10": 4.33, "rev-vdW-DF2": 4.2, "RPBE": 2.3}, {"member": "2", "note": "Its own record lists a doubt.", "r²SCAN+rVV10": 5.4, "rev-vdW-DF2": 4.99, "RPBE": 2.71}], "agreement": {"margin": 0.03, "all methods but RPBE": {"on_each_member's_sign": {"agree": 2, "disagree": 0}, "on_each_pair's_order": {"agree": 1, "disagree": 0}}, "all methods": {"on_each_member's_sign": {"agree": 2, "disagree": 0}, "on_each_pair's_order": {"agree": 1, "disagree": 0}}, "rev-vdW-DF2 against r²SCAN+rVV10": {"on_each_member's_sign": {"agree": 2, "disagree": 0}, "on_each_pair's_order": {"agree": 1, "disagree": 0}, "mean_difference": -0.27, "mean_absolute_difference_as_percent_of_the_mean_size": 5.5, "mean_absolute_difference_in_changes_between_members_as_percent_of_their_mean_size": 26.2}, "RPBE against r²SCAN+rVV10": {"on_each_member's_sign": {"agree": 2, "disagree": 0}, "on_each_pair's_order": {"agree": 1, "disagree": 0}, "mean_difference": -2.36, "mean_absolute_difference_as_percent_of_the_mean_size": 48.5, "mean_absolute_difference_in_changes_between_members_as_percent_of_their_mean_size": 61.7}}}]}